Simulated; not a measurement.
{"formula": "Ge2SbTe4", "space_group": "C2/m", "property": "surface energy and work function", "of": {"face": "(0 0 1)", "termination": "Te, with Ge at 1.19 Å beneath it as cut"}, "method": {"name": "r²SCAN+rVV10 on a slab", "program": "dft", "known_error": "In our r²SCAN tests, work functions were 0.2 eV too low on average and up to 0.7 (37 faces of 16 crystals), and five elements' mean surface energies within 21% of measurement; compounds' are untested."}, "notes": ["The surface stress is rough: in our test on one face of a metal, it went from 0.8 to 1.9 N/m with the mesh and the thickness.", "The cut breaks 12.2 Ge–Te (2.82 Å) bonds per nm², for the two new faces together.", "The slab is bare and stoichiometric. A learned potential (PET-OMat) chose its cut and starting positions, from which r²SCAN+rVV10 relaxed it, with its middle held. A reconstruction may have been missed, and no other thickness was tried.", "The values leave out spin–orbit coupling."], "caution": "Some of these results are doubtful; see the notes after them.", "structure": {"cell": {"a": 16.068, "b": 4.076, "c": 7.153, "beta": 115.79}, "sites": [["Ge", "4i", 0.2544, 0, 0.282], ["Sb", "2a", 0, 0, 0], ["Te", "4i", 0.1291, 0, 0.4662], ["Te", "4i", 0.3694, 0, 0.04]], "relaxed_in": "r²SCAN+rVV10", "starting_structure": "a calculated one from the Alexandria database", "slab": {"atoms": 28, "thickness_A": 12.9, "surface_cell": {"a": 8.29, "b": 8.15, "gamma": 75.8}}}, "values": {"surface_energy_J_per_m2": 0.35, "work_function_eV": null, "tensile_surface_stress_averaged_over_directions_N_per_m": 0.0, "outer_atoms_move_out_from_slab_middle_A": {"Te": 0.16}}, "ground_state": {"method": "r²SCAN+rVV10", "program": "dft", "energy_above_hull_meV_per_atom": 87, "magnetic_order": "none"}, "notes_on_the_results": {"notes": ["The crystal has next to no gap, but the slab has one of 0.68 eV, and its Fermi level is taken at the middle of that. So its levels are unreliable, and aren't given as values.", "Relaxing forms new Te–Te bonds of 2.75 Å, and doubles the face's cell.", "The atoms of so soft a crystal can stay where the learned potential left them, with forces under the limit, so the outer atoms' moves are unsure.", "Another cut of this face gives 0.33 J/m², as the mean of its two sides.", "Another cut of this face gives 0.35 J/m², as the mean of its two sides."]}, "run_times": {"this_property": ["The learned potential PET-OMat, first guess at the structure, which DFT may not use (7 atoms): 11 s on 4 vCPUs (AMD EPYC).", "The learned potential PET-OMat, screening and relaxations of candidate slabs, 3 runs (at most 112 atoms): from 39 s (1 face) to 3.6 min (15 faces) on 16 vCPUs, summing to 5.2 min.", "r²SCAN+rVV10 relaxation in a fixed cell (14 atoms, 45 k-points, cell with vacuum, 6 steps): 3.5 min on 4 vCPUs (Intel Xeon Platinum 8259CL).", "r²SCAN+rVV10 relaxation in a fixed cell, 4 runs (cell with vacuum): from 44 s (28 atoms, 25 k-points, 7 steps) to 3.0 min (28 atoms, 27 k-points, 9 steps) on 16 vCPUs, summing to 5.8 min.", "r²SCAN+rVV10 single point, 2 runs: 50 s (7 atoms, 1,078 k-points) and 2.0 min (14 atoms, 98 k-points, cell with vacuum) on 4 vCPUs.", "r²SCAN+rVV10 single point, 8 runs: from 35 s to 2.3 min (both of those: 28 atoms, 56 k-points, cell with vacuum) on 16 vCPUs, summing to 8.8 min.", "r²SCAN+rVV10 single point with band energies (28 atoms, 49 k-points, bands at 20 k-points, cell with vacuum): 61 s on 16 vCPUs (AMD EPYC).", "Together these used 6.0 vCPU-hours.", "These runs were for 5 cuts of its faces together."]}}